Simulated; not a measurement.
{"formula": "Yb2RhRuO6", "space_group": "C2/m", "property": "Mössbauer parameters", "of": {"nucleus": "99Ru"}, "method": {"name": "r²SCAN", "program": "dft", "known_error": "In our tests its isomer shifts missed 11 measured ones by 0.06 mm/s on average, of a range of 1.9."}, "notes": ["The parameters are for atoms at rest. Velocities are for the γ ray of 89.4 keV. The coupling is eQVzz, for the excited level's tabulated quadrupole moment Q of +231 mb (Stone, IAEA, INDC(NDS)-0833, 2021).", "The hyperfine field rests on the calculated magnetic order, leaves out its orbital and dipolar parts, which can be as large, and isn't given as a value. In our tests on two oxides, with parallel spins, it was 0.9 and 2.9 times the measured one.", "The isomer shift is against Ru metal, from the density at the nucleus by a straight line that is fitted to the measured shifts of 11 sites. Four of those are complex ions, which we calculated in salts of our own choice. We haven't compared this nucleus's calculated couplings with measured ones.", "Spin–orbit coupling is left out, which can move the gradients at and beside Yb. In our tests it moved some heavy elements' by next to nothing, and Bi's in Bi₂Se₃ by over half.", "The gradients are those of the magnetic state, whose order, uneven filling of the orbitals or slight distortion can give a site a gradient or an asymmetry that the structure's symmetry forbids.", "The gradient at Ru depends on how its open d shell is filled, which spin–orbit coupling, left out here, can change. In our tests on four salts of Fe with nearly degenerate d orbitals, the splittings were mostly 1.6 to 3 times too large.", "The remaining notes are on the crystal's structure and ground state.", "r²SCAN binds trivalent Yb too weakly, by about 0.6 eV for each Yb atom beyond its usual error, and divalent YbCl₂ by 0.4, in our tests against measurement. It also puts Yb's filled 4f levels too high, which narrows the gap of a compound of divalent Yb or closes it.", "The magnetic orders were compared without spin–orbit coupling, which is strong on Ru, and can change which is lowest.", "r²SCAN can give a metal moments that are too large, or that the real one lacks, and can choose the wrong order."], "caution": "The crystal's structure or ground state is in some doubt; see the notes after the results.", "structure": {"cell": {"a": 9.493, "b": 5.38, "c": 5.469, "beta": 124.3}, "sites": [["Yb", "4i", 0.2505, 0, 0.724], ["Rh", "2a", 0, 0, 0], ["Ru", "2d", 0, 0.5, 0.5], ["O", "4i", 0.2529, 0, 0.1314], ["O", "8j", 0.0733, 0.2479, 0.3294]], "relaxed_in": "r²SCAN", "starting_structure": "a calculated one from the Alexandria database"}, "values": {"sites": {"Ru": {"isomer_shift_mm_per_s": -0.38, "quadrupole_coupling_mm_per_s": 0.78, "Vzz_1e21_V_per_m2": 10.0, "asymmetry": 0.35, "Vzz_axis": "along b", "contact_hyperfine_field_T": null}}}, "ground_state": {"method": "r²SCAN", "program": "dft", "energy_above_hull_meV_per_atom": 113, "magnetic_order": "ferromagnetic", "kind_of_order_is_decided_in_this_method": false}, "notes_on_the_results": {"notes": ["At Ru the calculation gives a contact hyperfine field of −26.8 T, counted as positive along the crystal's net spin moment.", "By Löwdin's projections, Ru's d orbitals hold 6.34 electrons, and dxy + dx²−y² − (dxz + dyz)/2 − dz² is +0.32, with z along the axis of Vzz. These counts move charge from anions to cations, so they compare only between sites with like neighbours, and to about 0.03 electron. A positive imbalance makes Vzz more positive, but uneven p orbitals, which aren't counted, often outweigh it.", "The remaining notes are on the crystal's structure and ground state.", "The magnetic order is undecided, since the lowest states are too close to rank with confidence.", "With an open 4f shell on Yb, the crystal may really have a gap: in our tests r²SCAN left none in NaYbS₂, to which HSE06 gave 2.2 eV."]}, "run_times": {"this_property": ["r²SCAN single point with electric field gradients, 2 runs (10 atoms, spin-polarised): 4.6 min (1,536 k-points) and 13 min (15×15×15 k-mesh) on 16 vCPUs (Intel Xeon).", "r²SCAN single point (10 atoms, 1,024 k-points, spin-polarised): 4.3 min on 16 vCPUs (Intel Xeon).", "Together these used 5.9 vCPU-hours."]}}